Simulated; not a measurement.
{"title": "The residual resistivity of Al3Sc (L12) with Pd on sites of Al, 2.9 for each 100 of all its sites, which is 4% of its Al sites", "composition, at.%": {"Sc": 25.0, "Al": 72.1, "Pd": 2.9}, "the perfect crystal": "Al3Sc (L12), Pm-3m (221)", "series": ["The residual resistivity of Al3Sc (L12) with Pd on sites of Al", "The residual resistivity of Al3Sc (L12) with defects, about 3 for each 100 of all the crystal's sites", "The residual resistivity of aluminides with Pd on sites of Al, about 3 for each 100 of all the crystal's sites"], "method": "The Kubo–Greenwood formula, summed by our own script on the levels and velocities of plane-wave PAW DFT in VASP 6.6.1, in r²SCAN, PBEsol and LDA, all on structures that PBEsol relaxed at 400 eV on 2×2×2 k-points. Each method has one self-consistent run on each cell, on 8 other inequivalent k-points, at 400 eV, with a Gaussian smearing of 0.1 eV and the PBE PAW datasets Al, Sc_sv and Pd. These cells have no spin, since PBEsol, begun with parallel moments, had kept none over 0.15 μB by the end of its relaxation, though its iterations can lose weak ones. A periodic cell conducts perfectly by itself, so each one's conductivity, as a mean over directions, was summed with an added scattering rate η of 0.1 to 0.5 eV (a Lorentzian's half width), and fitted to 1/(ρ + aη) + cη. The result is the cells' mean ρ, and the extrapolation is our own. The atoms are at rest, so it leaves out phonons, as well as grain boundaries, surfaces, spin–orbit coupling and localisation beyond the cell.", "structures found by": "Three supercells of different shapes each had 52 Sc and 156 Al sites. In each, 6 random Al atoms were replaced by Pd. Each cell was shaken and relaxed on the learned potential PET-MAD, and PBEsol then relaxed its atoms and its cell. The disorder is frozen in, and wasn't annealed. We didn't calculate whether the crystal would hold so much, or would hold it in this form, so a real film may instead have other defects, clusters or a second phase.", "our tests": "We compared about 680 of our results with about 3 defects for each 100 sites, in PBEsol, with the dilute limit by another method and program, which they needn't match exactly. In hosts with ample carriers, about 530 defects with no spin gave a median of 0.99 times that limit, with four fifths between 0.78 and 1.22 times, and all between 0.3 and 2.5. Another 70 weak scatterers, whose limit is under 5 µΩ·cm, gave 0.8 to 2.3 times, and 34 that were run with spin 0.2 to 1.9. In semimetals and other hosts with few carriers, 46 gave 0.1 to 3.3 times. That leaves out the cases that we call unresolved and ten whose guests lay in another place, and no larger amount was compared. The functionals share these errors, so their spread is no bound on them.", "lab check": "This method narrowly passed its lab check on crystals. r²SCAN (or PBEsol, for three with moments) was off by a factor of 1.32 on average, where our limit for passing is 1.35, against the measured residual resistivities of 21 crystals with 2 to 26% of vacancies or solutes. It gave 0.6 to 1.3 times the measured value, but 3.5 times for one nitride whose perfect crystal is unstable. It put in the right order all ten pairs that differ only in amount, and whose measured values differ by over 20%. None had interstitials or exchanged atoms, and none was of NiAl, TiN, Ru, Mo, Rh or Ir.", "results": {"r²SCAN": {"the residual resistivity, in µΩ·cm": 30.5, "the same from each cell alone, µΩ·cm": [26.2, 31.5, 33.7], "the same from η of 0.2 to 0.6 eV, µΩ·cm": 34.7, "the same for the perfect crystal, which should give zero, µΩ·cm": 0.2, "states at the Fermi level, per eV and atom": 0.3, "the perfect crystal's states there": 0.29}, "PBEsol": {"the residual resistivity, in µΩ·cm": 29.9, "the same from each cell alone, µΩ·cm": [25.8, 30.8, 33.2], "the same from η of 0.2 to 0.6 eV, µΩ·cm": 34.4, "the same for the perfect crystal, which should give zero, µΩ·cm": 0.3, "states at the Fermi level, per eV and atom": 0.33, "the perfect crystal's states there": 0.31}, "LDA": {"the residual resistivity, in µΩ·cm": 30.1, "the same from each cell alone, µΩ·cm": [25.8, 31.1, 33.3], "the same from η of 0.2 to 0.6 eV, µΩ·cm": 34.6, "the same for the perfect crystal, which should give zero, µΩ·cm": 0.3, "states at the Fermi level, per eV and atom": 0.33, "the perfect crystal's states there": 0.31}}, "the methods' range, as % of their mean": 2, "the resistivity over the number of defects for each 100 of all the sites, µΩ·cm": {"r²SCAN": 11, "PBEsol": 10, "LDA": 10}, "each element's rough share of the states at the Fermi level within the atoms' spheres, in r²SCAN, %": {"Sc": 68, "Al": 26, "Pd": 6}, "the relaxed cells, in PBEsol": {"density, g/cm³": 3.33, "the perfect crystal's density, g/cm³": 3.09, "swelling over the perfect crystal with as many sites, % by volume (unsure by 0.5 points or more)": -0.5, "the largest principal strain of any cell against the perfect crystal, at equal volumes, % (unsure by up to 2 points)": 0.4, "rms move of the atoms from their sites, Å": 0.05, "shortest and typical distance from an atom of the first element to the nearest of the second, Å": {"Pd–Pd": [3.0, 5.19], "Pd–Sc": [2.87, 2.93], "Pd–Al": [2.72, 2.76], "Sc–Sc": [3.97, 4.01], "Sc–Al": [2.8, 2.86], "Al–Al": [2.74, 2.86]}}, "the first cell": {"vectors, Å": [[0.003, 8.151, -12.179], [-0.001, 12.225, 8.118], [16.315, 0.001, -0.003]], "atoms, Å": [["Al", 16.32, 10.18, -10.15], ["Al", 2.03, 8.16, -10.15], ["Al", 2.03, 2.03, 0.0], ["Al", 16.31, 6.12, -2.03], ["Al", 2.04, 4.07, -2.03], ["Al", 2.04, 6.13, -4.04], ["Al", 16.31, 6.11, 2.03], ["Al", 2.04, 4.07, 2.03], ["Al", 2.04, 6.11, 0.0], ["Al", 0.01, 10.19, -6.08], ["Al", 2.04, 8.15, -6.08], ["Al", 2.04, 10.2, -8.11], ["Al", 0.03, 10.2, -1.9], ["Al", 2.03, 8.21, -1.95], ["Al", 2.03, 10.2, -4.04], ["Al", 16.29, 10.17, 1.99], ["Al", 2.04, 8.22, 1.96], ["Al", 16.26, 10.19, 6.0], ["Al", 2.04, 16.25, -6.04], ["Al", 2.03, 10.18, 4.06], ["Al", 0.05, 14.27, -6.02], ["Al", 2.04, 12.28, -6.02], ["Al", 2.05, 6.11, 4.04], ["Al", 1.97, 12.34, -2.06], ["Al", 16.31, 14.27, 2.02], ["Al", 2.04, 12.15, 1.96], ["Al", 1.98, 14.27, -0.05], ["Al", 16.3, 2.03, -2.04], ["Al", 2.03, 12.21, 6.08], ["Al", 2.04, 14.26, 4.05], ["Al", 0.01, 18.32, -2.04], ["Al", 1.94, 16.12, -2.12], ["Al", 2.03, 18.32, -4.06], ["Al", 16.31, 6.13, -6.07], ["Al", 2.04, 4.09, -6.09], ["Al", 2.04, 6.11, -8.13], ["Al", 4.08, 10.19, -10.15], ["Al", 6.12, 8.15, -10.15], ["Al", 6.12, 2.03, -0.01], ["Al", 4.07, 6.11, -2.03], ["Al", 6.12, 4.06, -2.04], ["Al", 6.12, 6.12, -4.06], ["Al", 4.07, 6.11, 2.03], ["Al", 6.12, 4.07, 2.03], ["Al", 6.12, 6.08, 0.0], ["Al", 4.07, 10.19, -6.08], ["Al", 6.12, 8.15, -6.08], ["Al", 6.12, 10.19, -8.11], ["Al", 3.97, 10.21, -1.94], ["Al", 6.12, 8.17, -2.03], ["Al", 6.13, 10.18, -4.04], ["Al", 4.02, 10.19, 1.94], ["Al", 6.11, 8.16, 2.03], ["Al", 6.11, 10.19, 0.0], ["Al", 4.07, 10.18, 6.07], ["Al", 6.12, 16.29, -6.1], ["Al", 6.11, 10.19, 4.03], ["Al", 4.02, 14.26, -6.02], ["Al", 6.12, 12.24, -6.08], ["Al", 6.11, 14.26, -8.11], ["Al", 4.01, 14.27, -2.12], ["Al", 6.11, 12.22, -2.03], ["Al", 6.11, 14.26, -4.07], ["Al", 4.06, 14.27, 2.01], ["Al", 6.1, 12.21, 2.02], ["Al", 6.1, 14.29, -0.02], ["Al", 4.08, 2.03, -2.04], ["Al", 6.12, 12.22, 6.07], ["Al", 6.11, 14.26, 4.05], ["Al", 4.06, 18.33, -2.04], ["Al", 6.11, 16.31, -2.04], ["Al", 6.13, 18.35, -4.07], ["Al", 4.08, 6.12, -6.09], ["Al", 6.11, 4.08, -6.1], ["Al", 6.11, 6.12, -8.12], ["Al", 8.16, 10.18, -10.15], ["Al", 10.21, 8.14, -10.15], ["Al", 10.2, 2.03, -0.01], ["Al", 8.17, 6.11, -2.03], ["Al", 10.2, 4.07, -2.04], ["Al", 10.2, 6.13, -4.05], ["Al", 8.16, 6.11, 2.03], ["Al", 10.2, 4.07, 2.03], ["Al", 10.19, 6.11, 0.0], ["Al", 8.17, 10.19, -6.08], ["Al", 10.21, 8.16, -6.08], ["Al", 10.2, 10.19, -8.11], ["Al", 8.22, 10.19, -1.95], ["Al", 10.21, 8.23, -1.95], ["Al", 10.22, 10.19, -4.04], ["Al", 8.2, 10.19, 1.94], ["Al", 10.2, 8.23, 1.95], ["Al", 8.16, 10.19, 6.07], ["Al", 10.21, 16.3, -6.1], ["Al", 10.21, 10.18, 4.05], ["Al", 8.16, 14.26, -6.09], ["Al", 10.21, 12.23, -6.08], ["Al", 10.2, 14.26, -8.12], ["Al", 8.17, 14.27, -2.04], ["Al", 10.21, 12.16, -1.95], ["Al", 10.21, 14.26, -4.05], ["Al", 8.15, 14.27, 2.02], ["Al", 10.2, 12.14, 1.95], ["Al", 10.2, 14.27, 0.0], ["Al", 8.16, 2.03, -2.04], ["Al", 10.2, 12.21, 6.07], ["Al", 10.19, 14.26, 4.04], ["Al", 8.17, 18.34, -2.04], ["Al", 10.21, 16.31, -2.03], ["Al", 10.22, 18.33, -4.08], ["Al", 8.16, 6.12, -6.09], ["Al", 10.2, 4.09, -6.09], ["Al", 10.2, 6.12, -8.12], ["Al", 12.25, 10.18, -10.15], ["Al", 14.28, 8.15, -10.15], ["Al", 14.28, 2.02, -0.02], ["Al", 12.24, 6.12, -2.03], ["Al", 14.28, 4.07, -2.04], ["Al", 14.28, 6.13, -4.05], ["Al", 12.24, 6.11, 2.03], ["Al", 14.28, 4.06, 2.03], ["Al", 14.28, 6.1, 0.01], ["Al", 12.24, 10.2, -6.07], ["Al", 14.28, 8.16, -6.08], ["Al", 14.28, 10.19, -8.12], ["Al", 12.25, 10.2, -1.89], ["Al", 14.28, 8.24, -1.96], ["Al", 14.27, 10.2, -4.03], ["Al", 12.26, 10.19, 1.95], ["Al", 14.28, 8.31, 2.04], ["Al", 12.29, 10.18, 6.0], ["Al", 14.28, 16.35, -6.17], ["Al", 12.26, 14.27, -6.08], ["Al", 14.29, 12.25, -6.08], ["Al", 14.29, 6.13, 4.06], ["Al", 12.23, 14.26, -2.03], ["Al", 14.32, 12.2, -1.97], ["Al", 14.35, 14.26, -3.99], ["Al", 12.25, 14.27, 2.02], ["Al", 14.28, 12.07, 2.04], ["Al", 14.34, 14.28, -0.06], ["Al", 12.25, 2.02, -2.04], ["Al", 14.27, 12.16, 6.0], ["Al", 14.28, 14.24, 4.05], ["Al", 12.25, 18.33, -2.03], ["Al", 14.34, 16.25, -2.03], ["Al", 14.27, 18.34, -4.06], ["Al", 12.24, 6.12, -6.08], ["Al", 14.28, 4.09, -6.09], ["Al", 14.28, 6.12, -8.12], ["Sc", 16.31, 12.21, 8.1], ["Sc", 16.32, 4.08, -4.06], ["Sc", 16.31, 4.07, -0.01], ["Sc", 0.0, 8.15, -8.12], ["Sc", 16.32, 8.17, -4.03], ["Sc", 16.3, 8.08, 0.02], ["Sc", 0.05, 8.11, 4.04], ["Sc", 0.01, 12.23, -8.11], ["Sc", 16.29, 12.18, -4.06], ["Sc", 0.01, 12.25, 0.04], ["Sc", 0.05, 12.25, 4.02], ["Sc", 16.27, 16.36, -4.11], ["Sc", 0.01, 16.35, 0.05], ["Sc", 4.08, 20.37, -4.07], ["Sc", 4.08, 4.08, -4.06], ["Sc", 4.08, 4.07, -0.01], ["Sc", 4.08, 8.15, -8.12], ["Sc", 4.07, 8.17, -4.04], ["Sc", 4.13, 8.1, 0.0], ["Sc", 4.07, 8.15, 4.05], ["Sc", 4.08, 12.23, -8.11], ["Sc", 4.11, 12.17, -4.04], ["Sc", 4.09, 12.29, -0.03], ["Sc", 4.07, 12.22, 4.04], ["Sc", 4.12, 16.35, -4.06], ["Sc", 4.05, 16.3, -0.03], ["Sc", 8.16, 12.22, 8.11], ["Sc", 8.16, 4.08, -4.07], ["Sc", 8.16, 4.07, -0.01], ["Sc", 8.16, 8.15, -8.12], ["Sc", 8.17, 8.16, -4.04], ["Sc", 8.11, 8.1, 0.0], ["Sc", 8.16, 8.15, 4.04], ["Sc", 8.16, 12.22, -8.12], ["Sc", 8.17, 12.22, -4.04], ["Sc", 8.1, 12.28, 0.0], ["Sc", 8.16, 12.22, 4.03], ["Sc", 8.16, 16.3, -4.07], ["Sc", 8.16, 16.31, 0.0], ["Sc", 12.24, 12.21, 8.1], ["Sc", 12.24, 4.08, -4.06], ["Sc", 12.24, 4.07, 0.0], ["Sc", 12.24, 8.15, -8.12], ["Sc", 12.24, 8.17, -4.03], ["Sc", 12.25, 8.07, 0.02], ["Sc", 12.2, 8.12, 4.03], ["Sc", 12.25, 12.23, -8.12], ["Sc", 12.25, 12.23, -4.03], ["Sc", 12.26, 12.31, 0.01], ["Sc", 12.19, 12.25, 4.02], ["Sc", 12.26, 16.3, -4.07], ["Sc", 12.25, 16.3, 0.0], ["Pd", 2.03, 10.18, 0.01], ["Pd", 16.26, 14.25, -2.01], ["Pd", 2.06, 14.26, -4.13], ["Pd", 10.2, 10.19, -0.01], ["Pd", 14.28, 10.2, -0.03], ["Pd", 14.27, 10.19, 4.1]]}, "run_times": ["relaxations with the learned potential PET-MAD, and not DFT, 4 runs (208 atoms): 44 to 48 s each on 4 vCPUs (AMD EPYC).", "PBEsol test for moments, in VASP, 3 runs (208 atoms): 1,268 to 1,831 s each on 32 vCPUs (AMD EPYC).", "PBEsol relaxation, in VASP, 4 runs (208 atoms): 578 to 1,137 s each on 32 vCPUs (AMD EPYC).", "r²SCAN single point with optical matrix elements, in VASP, 6 runs (208 atoms): 1,644 to 5,610 s each on 32 vCPUs (AMD EPYC).", "PBEsol single point with optical matrix elements, in VASP, 6 runs (208 atoms): 921 to 2,137 s each on 32 vCPUs (AMD EPYC, Intel Xeon).", "LDA single point with optical matrix elements, in VASP, 6 runs (208 atoms): 1,323 to 1,992 s each on 32 vCPUs (AMD EPYC, Intel Xeon)."]}